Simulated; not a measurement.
{"formula": "Cu(IO3)(OH)", "space_group": "Pnma", "property": "relaxed structure and formation energy", "method": {"name": "r²SCAN+rVV10", "program": "dft", "known_error": "On molecular and organic crystals with hydrogen in our tests, none with a Hubbard U, it put 14 formation energies 0.1 eV per atom below their measured enthalpies, and made volumes 5% too small, on average. Its competing phases and elements may have used any of our builds. Put on one zero, their energies agreed within 0.13 meV per atom in nine of ten, but about one magnetic run in fifty ended in another state."}, "notes": ["The values with spin–orbit coupling rest on a further run, with no atom moved and the spins started along c. All the others leave it out.", "The hull is built from a list of measured and predicted phases of these elements, in the same method. Most of those were relaxed by a learned potential and then loosely by DFT, which in a few left the potential's cell as it was.", "In our tests the cohesive energies of 22 transition metals missed by 0.4 eV per atom on average, and a compound carries its elements' errors in proportion.", "A label such as O1 counts that element's sites, in the structure's order.", "The formation energy is relative to fcc Cu, H₂ molecules, solid I₂ and O₂ molecules.", "Our list of phases has no other structure of this formula, so none was compared.", "Without a U, the gap in r²SCAN+rVV10 of a compound with moments on an open d shell can be several times too narrow.", "r²SCAN+rVV10 can choose the wrong magnetic order, or give one to a crystal that really has none."], "caution": "Some of these results are doubtful; see the notes after them.", "structure": {"cell": {"a": 10.945, "b": 6.753, "c": 4.479}, "sites": [["Cu", "4a", 0, 0, 0], ["H", "4c", -0.0051, 0.25, 0.4107], ["I", "4c", 0.2397, 0.25, 0.0245], ["O", "4c", 0.0254, 0.25, 0.2042], ["O", "4c", 0.3797, 0.25, 0.8098], ["O", "8d", 0.1592, 0.051, 0.8149]], "relaxed_in": "r²SCAN+rVV10", "before_relaxation": {"source": "a measured one from the Crystallography Open Database", "space_group": "Pnma", "cell": {"a": 10.784, "b": 6.708, "c": 4.781}, "sites": [["Cu", "4a", 0, 0, 0], ["H", "4c", 0.026, 0.25, 0.394], ["I", "4c", 0.2449, 0.25, 0], ["O", "4c", 0.0295, 0.25, 0.1967], ["O", "4c", 0.3866, 0.25, 0.8053], ["O", "8d", 0.1624, 0.0482, 0.8171]]}}, "values": {"formation_energy_eV_per_atom": -0.647, "energy_above_hull_meV_per_atom": 0, "cohesive_energy_eV_per_atom": 3.41, "band_gap_eV": 1.78, "gap_is_direct": false, "least_direct_gap_eV": 1.84, "density_g_per_cm3": 5.13, "volume_Å3_per_atom": 11.82, "magnetic_order": "antiferromagnetic", "kind_of_order_is_decided_in_this_method": true, "net_moment_μB_per_formula_unit": 0.0, "formation_energy_with_spin_orbit_eV_per_atom": -0.638, "band_gap_with_spin_orbit_eV": 1.74, "dimensions_of_bonding": 1, "is_polar": false, "nearest_neighbours_Å": {"H–O": 0.98, "I–O": 1.81, "Cu–O": 1.94}, "neighbours": {"Cu": "6 O (2 at 1.94, 2 at 1.96 and 2 at 2.55 Å)", "H": "1 O at 0.98 Å, facing 1 O at 1.78 Å (O–H···O 155°)", "I": "4 O (1 at 1.81, 2 at 1.86 and 1 at 2.48 Å) [IO₃ trigonal pyramid]", "O1": "1 H at 0.98 Å, 2 Cu at 1.94 Å (Cu–O–Cu 121°) and 1 I at 2.48 Å", "O2": "1 H at 1.78 Å (bonded to another atom), 1 I at 1.81 Å and 2 Cu at 2.55 Å", "O3": "1 I at 1.86 Å and 1 Cu at 1.96 Å (I–O–Cu 110°)"}, "shortest_distances_of_other_pairs_Å": {"Cu–Cu": 3.38}, "lowest_mixture_of_other_formulas": [{"formula": "Cu(IO3)2·2H2O", "space_group": "P2_1/c", "share_of_atoms": 0.536, "formation_energy_eV_per_atom": -0.704, "structure_is_from": "the Materials Project"}, {"formula": "Cu(IO3)2", "space_group": "P2_1/m", "share_of_atoms": 0.321, "formation_energy_eV_per_atom": -0.456, "structure_is_from": "the Materials Project"}, {"formula": "CuO", "space_group": "C2/c", "share_of_atoms": 0.143, "formation_energy_eV_per_atom": -0.803, "structure_is_from": "the Materials Project"}], "energy_above_that_mixture_meV_per_atom": -8}, "measured": ["Measured at an unlisted temperature: a = 10.784 Å, b = 6.708 Å and c = 4.781 Å (Ghose and Wan, American Mineralogist 63, 172, 1978; COD 9000601). The relaxed volume is 4.3% smaller. In the measured cell, the relaxed fractional coordinates put every atom but H within 0.13 Å of its measured place, and every H within 0.35 Å. A measured place of H is often rough, above all where it was found with X-rays, which hardly see H and put it too near the atom that it is bonded to.", "Measured: density 4.77 g/cm³ (salesite, single crystal, measured specific gravity).", "Measured: density 4.77 g/cm³ (salesite).", "Measured: volume 12.35 Å³/atom (diffraction)."], "notes_on_the_results": {"notes": ["DFT reaches this structure both by itself and after a learned potential has taken the relaxation's first steps. No distortion of lower symmetry was looked for, except any that an order of spins or orbitals brings, so the crystal may be unstable against one.", "Its cell's c ends 6% shorter than in the measured structure from which it began. The calculation leaves out thermal and zero-point expansion.", "Through its 6 O, Cu shares edges with 2 Cu and 2 I, and corners with 2 I. Through its 4 O, I shares edges with 2 Cu, and corners with 2 Cu.", "The strongest bonds, judged by their lengths, form chains, and the shortest contact between those is H–O at 1.78 Å. Between atoms other than H it is Cu–O at 2.55 Å.", "The band gap is indirect, from Γ to a point near k = (0.06, 0.37, 0.12). The least direct gap lies at a point near k = (0, 0.25, 0.1). Here k is in the reciprocal axes of the conventional cell."]}, "run_times": {"relaxation_and_ground_state": ["The learned potential PET-MAD, first guess at the structure, which DFT may not use (28 atoms): 15 s on 4 vCPUs (AMD EPYC).", "r²SCAN+rVV10 single point, 18 runs (spin-polarised): from 8 s (28 atoms, 36 k-points, light settings) to 29 s (56 atoms, 18 k-points, light settings) on 16 vCPUs (AMD EPYC), summing to 4.7 min.", "r²SCAN+rVV10 single point (28 atoms, 36 k-points, light settings): 11 s on 4 vCPUs (AMD EPYC).", "r²SCAN+rVV10 relaxation, 6 runs (28 atoms, spin-polarised): from 14 s (24 k-points, 2 steps) to 38 s (36 k-points, 9 steps) on 16 vCPUs (AMD EPYC), summing to 2.7 min.", "r²SCAN+rVV10 single point with band energies, 4 runs (28 atoms, spin-polarised): from 14 s (24 k-points, bands at 17 k-points) to 46 s (126 k-points, bands at 93 k-points) on 16 vCPUs (AMD EPYC), summing to 2.0 min.", "r²SCAN+rVV10+SOC single point with band energies (28 atoms, 24 k-points, bands at 17 k-points): 2.8 min on 16 vCPUs (AMD EPYC).", "Together these used 3.3 vCPU-hours."]}}